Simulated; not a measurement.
{"formula": "Cs3Y2NpTe6", "space_group": "C2/m", "property": "Bader charges", "method": {"name": "r²SCAN+rVV10, with Bader's analysis of the density", "program": "our DFT code", "known_error": "In our tests on over 100 crystals, our DFT code's and VASP's mean charges of an element differed by 0.01 e in the median, and by about 0.3 e at most, in perchlorates, where our DFT code's match a calculation with all the electrons."}, "notes": ["A Bader charge is not an oxidation state: in a salt it's usually smaller, and in an alloy it also counts how the atoms share the space.", "Our own script averages the atoms' charges, and gives any maximum of the density on a bond between two like atoms of a non-metal or metalloid to those atoms.", "The values leave out spin–orbit coupling.", "The remaining notes are on the crystal's structure and ground state.", "A partly filled 5f shell has several states in r²SCAN, and a calculation can end in one that is up to 0.1 eV per atom above the lowest, with another gap and another ranking of the magnetic orders.", "The ground state's moments on neptunium are the spins alone, without the orbital moments that spin–orbit coupling brings. The real moments on neptunium, and their order, may be quite different, or they may vanish.", "With moments on an open 5f shell, the gap in r²SCAN+rVV10 was typically one to two thirds of HSE06's in our tests, both without spin–orbit coupling, which may narrow them.", "With spin–orbit coupling a gap in r²SCAN+rVV10 is usually too narrow, so it needn't be nearer the real one than the gap without.", "r²SCAN+rVV10 can choose the wrong magnetic order, or give one to a crystal that really has none."], "caution": "The crystal's structure or ground state is in some doubt; see the notes after the results.", "structure": {"cell": {"a": 7.866, "b": 13.647, "c": 9.243, "beta": 106.56}, "sites": [["Cs", "2a", 0, 0, 0], ["Cs", "4g", 0, 0.3354, 0], ["Y", "4h", 0, 0.167, 0.5], ["Np", "2d", 0, 0.5, 0.5], ["Te", "4i", 0.2246, 0, 0.6923], ["Te", "8j", 0.234, 0.3301, 0.6931]], "relaxed_in": "r²SCAN+rVV10", "starting_structure": "a calculated one from the Alexandria database"}, "values": {"mean_charges_e": {"Cs": 0.75, "Y": 1.89, "Np": 1.69, "Te": -1.29}, "mean_basin_volumes_Å3": {"Cs": 40.1, "Y": 16.8, "Np": 24.1, "Te": 49.6}}, "ground_state": {"method": "r²SCAN+rVV10", "program": "our DFT code", "energy_above_hull_meV_per_atom": 3, "magnetic_order": "antiferromagnetic", "kind_of_order_is_decided_in_this_method": false}, "notes_on_the_results": {"notes": ["The remaining notes are on the crystal's structure and ground state.", "The ground state's band edges weren't searched for again with spin–orbit coupling, so its gap with that may be too wide.", "Its orders lie further apart than couplings of spins could put them, mostly by their fillings of the 5f orbitals, so the order is in doubt."]}, "run_times": {"this_property": ["Our DFT code, r²SCAN+rVV10 single point with Bader charges (24 atoms, 48 k-points, spin-polarised): 10 min on 16 vCPUs (Intel Xeon)."]}}